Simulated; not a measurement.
{"formula": "Ag2PO4", "space_group": "P-1", "property": "electric field gradients and quadrupole couplings", "method": {"name": "r²SCAN", "program": "dft", "known_error": "In our tests on 74 crystals, none a known magnet or with a U, 83 quadrupole couplings lay typically 10% from the measured ones, but small ones can be far off, and in four salts with nearly degenerate d orbitals Fe's Mössbauer splittings were mostly 1.6 to 3 times too large."}, "notes": ["The gradients are for atoms at rest. Vzz is the tensor's principal value of largest size. A coupling is the size of eQVzz/h, for the isotope's tabulated quadrupole moment Q (Stone, IAEA, INDC(NDS)-0833, 2021). A site's number counts its element's sites in the structure's order.", "The gradients are those of the magnetic state, whose order, uneven filling of the orbitals or slight distortion can give a site a gradient or an asymmetry that the structure's symmetry forbids. Where it makes a site's atoms differ, the largest is given. An NQR line leaves out the hyperfine field of that order, which would split it.", "The remaining notes are on the crystal's structure and ground state.", "r²SCAN can choose the wrong magnetic order, or give one to a crystal that really has none."], "caution": "Some of these results are doubtful; see the notes after them.", "structure": {"cell": {"a": 6.482, "b": 6.544, "c": 9.754, "alpha": 69.01, "beta": 78.73, "gamma": 84.29}, "sites": [["Ag", "2i", 0.0348, 0.1149, 0.2226], ["Ag", "2i", 0.2022, 0.3085, 0.4938], ["Ag", "2i", 0.4082, 0.1689, 0.8484], ["Ag", "2i", 0.4545, 0.6152, 0.8595], ["P", "2i", 0.1349, 0.715, 0.1197], ["P", "2i", 0.2865, 0.8064, 0.499], ["O", "2i", 0.0911, 0.2619, 0.8084], ["O", "2i", 0.1347, 0.6464, 0.488], ["O", "2i", 0.1561, 0.7303, 0.9542], ["O", "2i", 0.2126, 0.0424, 0.4079], ["O", "2i", 0.2358, 0.4939, 0.2054], ["O", "2i", 0.2621, 0.9083, 0.1206], ["O", "2i", 0.2729, 0.7907, 0.661], ["O", "2i", 0.5079, 0.7546, 0.4278]], "relaxed_in": "r²SCAN", "starting_structure": "a guess, made by putting other elements into another crystal's structure, and relaxing or resizing it with learned potentials"}, "values": {"sites": {"Ag1": {"Vzz_1e21_V_per_m2": 3.47, "asymmetry": 0.27}, "Ag2": {"Vzz_1e21_V_per_m2": -7.72, "asymmetry": 0.47}, "Ag3": {"Vzz_1e21_V_per_m2": 13.3, "asymmetry": 0.87}, "Ag4": {"Vzz_1e21_V_per_m2": -12.1, "asymmetry": 0.8}, "P1": {"Vzz_1e21_V_per_m2": -1.88, "asymmetry": 0.58}, "P2": {"Vzz_1e21_V_per_m2": -1.18, "asymmetry": 0.99}, "O1": {"Vzz_1e21_V_per_m2": 9.56, "asymmetry": 0.29, "Vzz_axis": "towards a neighbouring P", "isotope": "17O", "quadrupole_coupling_size_MHz": 5.92, "highest_NQR_line_MHz": 1.75}, "O2": {"Vzz_1e21_V_per_m2": -9.95, "asymmetry": 0.3, "Vzz_axis": "at 86° to its shortest bond (to P)", "isotope": "17O", "quadrupole_coupling_size_MHz": 6.16, "highest_NQR_line_MHz": 1.82}, "O3": {"Vzz_1e21_V_per_m2": -10.0, "asymmetry": 0.42, "Vzz_axis": "at 89° to its shortest bond (to P)", "isotope": "17O", "quadrupole_coupling_size_MHz": 6.21, "highest_NQR_line_MHz": 1.81}, "O4": {"Vzz_1e21_V_per_m2": -10.2, "asymmetry": 0.33, "Vzz_axis": "at 88° to its shortest bond (to P)", "isotope": "17O", "quadrupole_coupling_size_MHz": 6.31, "highest_NQR_line_MHz": 1.86}, "O5": {"Vzz_1e21_V_per_m2": 8.38, "asymmetry": 0.74, "Vzz_axis": "at 17° to its shortest bond (to P)", "isotope": "17O", "quadrupole_coupling_size_MHz": 5.19, "highest_NQR_line_MHz": 1.43}, "O6": {"Vzz_1e21_V_per_m2": -8.84, "asymmetry": 0.59, "Vzz_axis": "at 88° to its shortest bond (to P)", "isotope": "17O", "quadrupole_coupling_size_MHz": 5.47, "highest_NQR_line_MHz": 1.55}, "O7": {"Vzz_1e21_V_per_m2": -8.65, "asymmetry": 0.57, "Vzz_axis": "at 87° to its shortest bond (to P)", "isotope": "17O", "quadrupole_coupling_size_MHz": 5.35, "highest_NQR_line_MHz": 1.52}, "O8": {"Vzz_1e21_V_per_m2": -8.87, "asymmetry": 0.84, "Vzz_axis": "at 89° to its shortest bond (to P)", "isotope": "17O", "quadrupole_coupling_size_MHz": 5.49, "highest_NQR_line_MHz": 1.49}}}, "ground_state": {"method": "r²SCAN", "program": "dft", "energy_above_hull_meV_per_atom": 23, "magnetic_order": "antiferromagnetic"}, "notes_on_the_results": {"notes": ["By Löwdin's projections, O2's p orbital along the axis of Vzz holds 1.84 electrons, and the two across it 1.62 each on average; O3's p orbital along the axis of Vzz holds 1.85 electrons, and the two across it 1.62 each on average; O4's p orbital along the axis of Vzz holds 1.84 electrons, and the two across it 1.62 each on average. These counts move charge from anions to cations, so they compare only between sites with like neighbours, and to about 0.03 electron. In our tests such counts followed large changes of a gradient, but not always those of about 10%.", "Where the asymmetry is near 1, Vzz's sign and axis say little.", "The remaining notes are on the crystal's structure and ground state.", "The crystal lies 23 meV per atom above another structure of this formula, one built by analogy with a form of Ag₂SO₄, in space group Fddd.", "Without a U, the gap in r²SCAN of a compound with moments on an open d shell can be several times too narrow."]}, "run_times": {"this_property": ["r²SCAN single point with electric field gradients (28 atoms, 120 k-points, spin-polarised): 6.0 min on 16 vCPUs (Intel Xeon).", "r²SCAN single point (28 atoms, 120 k-points, spin-polarised): 4.3 min on 16 vCPUs (Intel Xeon).", "Together these used 2.8 vCPU-hours."]}}